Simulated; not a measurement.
{"formula": "ScNi", "space_group": "Cmcm", "property": "electric field gradients and quadrupole couplings", "method": {"name": "r²SCAN", "program": "our DFT code", "known_error": "In our tests on 74 crystals, 83 quadrupole couplings of various elements lay typically 10% from the measured ones, and within 25% four times in five, though small ones can be far off."}, "notes": ["The gradients are for atoms at rest. Vzz is the tensor's principal value of largest size. A coupling is the size of eQVzz/h, for the isotope's tabulated quadrupole moment Q (Stone, IAEA, INDC(NDS)-0833, 2021).", "The gradient at Ni is less sure than the known error says. In our repeats of gradients over 0.3 × 10²¹ V/m² that passed our other checks, our DFT code's and VASP's sizes differed by over a quarter at 17 of 48 sites of Ni and 12 of 44 of Ir, against 4% of all others."], "caution": "Some of these results are doubtful; see the notes after them.", "values": {"sites": {"Sc": {"Vzz_1e21_V_per_m2": -0.57, "asymmetry": 0.95, "Vzz_axis": "along a", "isotope": "45Sc", "quadrupole_coupling_size_MHz": 3.01, "highest_NQR_line_MHz": 0.583}, "Ni": {"Vzz_1e21_V_per_m2": -4.27, "asymmetry": 0.22, "isotope": "61Ni", "quadrupole_coupling_size_MHz": 16.7, "highest_NQR_line_MHz": 8.43}}}, "structure": {"cell": {"a": 3.351, "b": 9.387, "c": 4.148}, "sites": [["Sc", "4c", 0, 0.1399, 0.25], ["Ni", "4c", 0, 0.424, 0.25]], "relaxed_in": "r²SCAN", "starting_structure": "a calculated one from the Alexandria database"}, "ground_state": {"method": "r²SCAN", "program": "our DFT code", "energy_above_hull_meV_per_atom": 27, "magnetic_order": "none"}, "notes_on_the_results": {"notes": ["At Ni, a coarser mesh of k-points may change the gradient by up to a quarter, or by 0.04 × 10²¹ V/m² where it is small.", "Where the asymmetry is near 1, Vzz's sign and axis say little.", "The remaining notes are on the crystal's structure and ground state.", "The crystal lies 27 meV per atom above another structure of this formula, a measured one (COD 1523178) in space group Pm-3m."]}, "run_times": {"this_property": ["Our DFT code, r²SCAN single point with electric field gradients, 2 runs (4 atoms): 16 s (6,048 k-points) and 32 s (15,360 k-points) on 16 vCPUs (Intel Xeon)."]}}